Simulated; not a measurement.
{"formula": "Au5Sn", "space_group": "R32", "property": "phonon-limited electrical resistivity", "method": {"name": "Harmonic phonons and their coupling to the electrons by linear response in r²SCAN, without spin–orbit coupling, and then the Boltzmann equation, whose result our own script scales to the converged plasma energy", "program": "dft", "known_error": "In our tests it gave 0.35 to 1.6 times the measured resistivities of 37 compounds, and typically 0.85 times."}, "notes": ["The mesh of phonons stands for a supercell 13 Å wide. The electrons' smearing of 0.4 eV, with which the phonons were calculated, can hide a weak charge-density wave. For the sums over the Fermi surface, the phonons and their coupling were interpolated onto a much denser mesh.", "The resistivity that is given without an axis is the inverse of the conductivity's mean over directions, the mean free path is a mean too, and the plasma energy a root mean square.", "Spin–orbit coupling is left out, which may matter with Au.", "In our tests on 20 superconductors, λ in r²SCAN was typically 1.5 times the value inferred from experiment."], "caution": "Some of these results are doubtful; see the notes after them.", "values": {"resistivity_300K_microohm_cm": 16, "resistivity_by_axis_300K_microohm_cm": {"a": 15, "c": 19}, "resistivity_rise_300K_percent_per_K": 0.34, "resistivity_77K_microohm_cm": 3.8, "resistivity_of_8nm_wire_along_best_of_three_axes_300K_microohm_cm": 26, "current_weighted_mean_free_path_300K_nm": 8.0, "drude_lifetime_300K_fs": 6.8, "electronic_thermal_conductivity_by_wiedemann_franz_300K_W_per_m_K": 45, "plasma_energy_eV": 6.6, "plasma_energy_by_axis_eV": {"a": 6.9, "c": 6.0}, "root_mean_square_fermi_speed_1e6_m_per_s": 1.07, "states_of_both_spins_at_fermi_level_per_eV_per_atom": 0.27, "electron_phonon_coupling_lambda": 0.58, "transport_electron_phonon_coupling": 0.6, "phonon_energy_below_which_half_of_the_transport_coupling_lies_meV": 5.5, "phonon_energy_below_which_half_of_the_resistivity_at_77K_lies_meV": 5.2}, "structure": {"cell": {"a": 5.133, "c": 14.511}, "sites": [["Au", "6c", 0, 0, 0.1698], ["Au", "9d", 0.6716, 0, 0], ["Sn", "3b", 0, 0, 0.5]], "relaxed_in": "r²SCAN", "starting_structure": "a measured one from the Crystallography Open Database"}, "ground_state": {"method": "r²SCAN", "program": "dft", "energy_above_hull_meV_per_atom": 36, "magnetic_order": "none"}, "notes_on_the_results": {"notes": ["In μΩ cm, the resistivity is 1207 times the transport coupling, λ_tr, over the square of the plasma energy in eV, times 0.99 for how fully 300 K excites the phonons, and times 1.00 for the rest: the current favours the states that scatter least, and the bands change within kT of the Fermi level. The rise with temperature and the value at 77 K are by Ziman's formula, which at 77 K lay 10 to 80% above the full Boltzmann equation in our tests.", "The wire is a square one along a, the best of three directions at right angles, whose walls scatter every electron diffusely. Wires in other directions may differ: in our two tests on cubic metals, they gave up to 7% more in NiAl, and about twice as much in ReO₃.", "The mean free path isn't scaled to the converged plasma energy, and its convergence with the mesh for the Fermi surface wasn't checked. With an eighth of the points on the mesh for the Fermi surface, the resistivity comes out 1% lower, and the wire's differs by 1%. The full mesh's density of states is within 3% of the converged one. The phonons' own mesh wasn't refined. At q = (0, 0, 1.5) and q = (0.5, 0, 0.5) in the reciprocal axes of the cell that is given, where a distortion would double the primitive cell, the phonons are merely interpolated, so an instability there could be missed."]}, "run_times": {"this_property": ["r²SCAN single point, 2 runs (6 atoms): 7 s (108 k-points) and 19 s (800 k-points) on 4 vCPUs (AMD EPYC).", "r²SCAN relaxation (6 atoms, 432 k-points, 4 steps): 16 s on 4 vCPUs (AMD EPYC).", "r²SCAN DFPT electron–phonon coupling with its ground state, Boltzmann resistivity and Eliashberg equations (6 atoms, 432 k-points, 16-point q-mesh, 8,192-point fine k- and q-mesh): 15 min on 60 vCPUs (AMD EPYC).", "Together these used 15 vCPU-hours."]}}